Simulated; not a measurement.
{"material": "amorphous SiO₂/largely crystalline HfO₂ with an oxide layer of 75% B and 25% Ga", "family": "dipole layers between amorphous silica and largely crystalline hafnia", "design": {"dopant": "B", "codopant": "Ga", "share": 25}, "added_cations_1e14_per_cm2": {"B": 5.44, "Ga": 1.81}, "method": "Learned potentials made this structure. NEP89 quenched the two films, and PET-MAD relaxed them, and then, with every mass set to 25 u, melted the middle of the stack at 5000 K, held it at 3200 K for 4.5 ps, cooled it to 1400 K in 9 ps and then to 100 K, and relaxed it. r²SCAN at 500 eV (PAW, Γ point, dipole correction) then relaxed it for up to 12 steps, towards 0.12 eV/Å. Atoms tagged 0 stayed where the potentials put them, and those tagged 2 moved as one body. The undoped stacks' and crystalline oxides' values were calculated beforehand in the DFT code, with the same PAW files. A threshold shift is the vacuum step of a blank, which is the same stack with a layer of HfO₂, less this stack's.", "check_against_measurements": "This method missed its check: for six elements, differences between mean shifts were 0.32 V off, where 0.25 was allowed and predicting no change gives 0.44. That supports a large change's direction, and not its size. The other quantities are unchecked. No measured shift was compared for B. No measured shift was compared for Ga.", "limits": "There is no silicon channel, gate metal or fixed charge, and the layer was put at the interface by hand. The potentials have no explicit long-range electrostatics. PET-MAD's energies favour large dipoles more than r²SCAN's do, so it probably exaggerates differences between layers. The slab's free faces can set its gap. The melt's height is fixed by an assumed volume for each oxide, which the added thickness mostly repeats.", "note": "This is one small glass. Its step scatters from glass to glass by 0.6 to 1.2 V, depending on the layer, so only the mean of many is a prediction. A state's shares are as the DFT code divides it among the atoms, and another division would give other shares.", "zero_of_the_shifts": "The blank only adds HfO₂ to HfO₂, which should shift nothing, yet its vacuum step lies 0.26 ± 0.05 V from that of the stack with no layer, for an unknown cause. So the zero of these shifts is unsure by about that much, and those from the blank were mostly more negative than the measured ones.", "threshold_shift_of_all_cells_V": {"mean": 0.026, "standard_error": 0.08, "cells": 128, "mean_from_the_stack_with_no_layer": 0.29}, "r2SCAN": {"vacuum_step_hafnia_less_silica_eV": -1.0, "slab_gap_eV": 4.515, "highest_filled_state_shares": {"Si": 0.0, "O": 0.95, "Hf": 0.04, "B": 0.01, "Ga": 0.0}, "lowest_empty_state_shares": {"Si": 0.0, "O": 0.41, "Hf": 0.54, "B": 0.0, "Ga": 0.04}, "threshold_shift_V": -0.266, "largest_force_left_eV_per_angstrom": 0.103, "dopants": {"B": {"effective_coordination_number": 2.98, "oxygen_bond_angstrom": 1.369, "share_of_its_oxygens_on_Si": 0.59, "share_of_its_oxygens_on_Hf": 0.35}, "Ga": {"effective_coordination_number": 3.85, "oxygen_bond_angstrom": 1.865, "share_of_its_oxygens_on_Si": 0.14, "share_of_its_oxygens_on_Hf": 0.71}}, "Si_O_Si_bridges": 42, "oxygens_on_one_Si": 12, "O_O_bonds": 0}, "structure_from_the_learned_potentials": {"cell_angstrom": [10.5, 10.5, 29.0], "elements": "Si O Si O O O O O O Si O O Si O O O Si O O O Si O O O Si O O O O O Si O Si Si Si Si Si Si O O O O O Si Si O O O Si O O Si O Si Si O O Si O Si O O O O Si O O O O O Si O O O O Hf O O O O Hf O O Hf O Hf Hf O O O O O Hf O Hf O Hf O Hf Hf Hf O Hf O Hf O Hf O Hf O O Hf O O Hf O Hf O O O O O O Hf Hf Hf Hf O O O O Hf O O O O O O O O O Hf O O O O O B O B O B O Ga O B Ga O O B O B O O", "tags": "11010110011110111000000011111010111100011100100100101001100110111001000112222112122212121111211211121212221122211211221112111221122222221111221211111111111111111111", "positions_angstrom": [[9.268, 4.26, 13.2], [10.161, 0.474, 11.505], [9.562, 9.841, 6.704], [0.368, 5.66, 10.08], [8.583, 8.67, 6.096], [9.936, 3.858, 11.772], [4.345, 10.015, 12.967], [3.155, 3.699, 8.259], [9.185, 4.072, 5.999], [3.392, 5.337, 11.73], [1.247, 10.416, 9.84], [1.939, 0.37, 12.077], [8.135, 8.24, 9.749], [2.905, 9.26, 7.991], [3.67, 9.678, 10.468], [6.037, 3.144, 10.372], [2.392, 9.282, 9.548], [1.441, 1.63, 7.694], [7.373, 2.01, 6.178], [2.531, 6.176, 7.709], [7.741, 3.559, 6.63], [5.068, 5.57, 7.988], [2.299, 7.861, 5.768], [6.284, 1.317, 8.45], [3.529, 0.184, 11.735], [1.244, 3.104, 10.0], [9.69, 7.939, 9.384], [1.892, 4.764, 11.974], [7.862, 0.892, 12.568], [8.574, 0.166, 7.72], [6.813, 8.386, 14.513], [7.752, 3.458, 8.286], [4.154, 6.793, 14.285], [7.066, 2.448, 9.348], [5.179, 2.829, 11.718], [8.591, 0.546, 11.16], [7.122, 0.737, 7.193], [2.515, 6.272, 6.091], [0.587, 4.054, 7.714], [3.757, 0.44, 15.108], [6.108, 2.404, 12.966], [3.556, 5.618, 10.128], [2.121, 0.061, 5.79], [1.067, 1.28, 6.126], [8.538, 7.14, 12.331], [4.037, 5.784, 5.614], [10.129, 0.573, 5.791], [1.711, 7.914, 10.131], [3.575, 5.255, 8.543], [0.416, 9.106, 7.215], [4.428, 4.175, 12.144], [7.108, 8.424, 6.794], [8.464, 5.671, 13.018], [5.492, 5.781, 6.428], [1.964, 9.177, 6.665], [8.015, 9.707, 10.449], [5.697, 7.295, 14.165], [1.657, 3.068, 8.431], [7.347, 8.009, 8.354], [0.722, 4.332, 10.941], [7.696, 7.185, 10.92], [6.373, 9.893, 6.635], [3.614, 6.592, 12.734], [5.768, 6.779, 17.892], [0.254, 7.246, 10.387], [0.985, 2.749, 5.416], [1.237, 5.369, 5.543], [8.28, 1.796, 10.184], [6.233, 7.219, 6.162], [6.572, 4.59, 6.102], [0.334, 4.105, 6.114], [7.917, 8.286, 13.321], [0.645, 9.344, 19.655], [2.351, 8.123, 21.763], [0.588, 3.189, 23.578], [4.1, 7.009, 22.05], [5.845, 5.602, 21.564], [0.167, 7.986, 17.772], [4.089, 1.51, 19.867], [7.604, 0.382, 23.515], [5.77, 0.318, 19.408], [4.096, 3.193, 23.576], [0.594, 0.38, 23.521], [4.093, 1.758, 22.052], [7.759, 1.129, 15.78], [0.6, 7.006, 22.056], [8.957, 4.963, 19.213], [7.592, 3.192, 23.574], [5.831, 9.45, 17.742], [2.398, 1.396, 17.889], [4.111, 9.463, 19.689], [4.194, 4.311, 19.307], [9.342, 4.342, 23.151], [5.856, 9.837, 14.779], [5.849, 5.492, 19.519], [2.338, 0.346, 21.566], [1.525, 7.771, 16.252], [2.642, 6.728, 17.778], [9.312, 0.086, 19.513], [2.342, 4.341, 23.152], [7.629, 7.669, 17.815], [5.844, 2.874, 21.756], [2.372, 0.047, 19.457], [4.092, 5.633, 23.518], [0.59, 1.756, 22.049], [4.106, 8.441, 23.578], [1.941, 0.464, 16.018], [0.78, 6.967, 19.854], [5.845, 4.343, 23.146], [7.599, 8.442, 23.576], [5.85, 8.126, 21.755], [4.156, 8.062, 18.214], [2.201, 3.941, 17.912], [9.343, 5.602, 21.571], [2.278, 5.435, 19.324], [2.616, 9.415, 17.546], [9.353, 9.594, 23.147], [9.353, 8.124, 21.763], [0.427, 4.346, 19.554], [5.531, 1.467, 17.705], [8.781, 6.112, 17.676], [0.604, 8.438, 23.584], [10.393, 4.314, 14.33], [3.963, 2.802, 17.998], [0.633, 2.712, 18.256], [7.595, 1.758, 22.045], [5.853, 9.591, 23.146], [7.574, 6.652, 19.904], [9.919, 0.837, 17.847], [5.847, 0.349, 21.564], [7.591, 5.634, 23.523], [7.6, 7.009, 22.051], [4.096, 0.382, 23.52], [2.341, 2.87, 21.766], [9.348, 0.348, 21.56], [2.336, 5.598, 21.568], [2.157, 4.126, 14.936], [0.975, 9.469, 15.365], [4.044, 6.821, 19.907], [4.221, 5.346, 14.996], [0.594, 5.631, 23.528], [2.351, 9.591, 23.152], [7.577, 1.185, 19.887], [9.342, 2.876, 21.758], [10.105, 7.448, 11.896], [8.127, 9.158, 19.015], [7.18, 4.091, 19.313], [7.442, 2.101, 13.062], [9.345, 3.388, 17.678], [4.571, 10.267, 14.278], [3.365, 7.823, 15.241], [0.939, 0.274, 11.131], [0.574, 1.963, 16.014], [9.216, 1.887, 16.446], [7.56, 8.306, 15.919], [1.027, 4.901, 14.841], [6.335, 0.287, 16.449], [0.968, 6.177, 15.281], [0.711, 1.486, 19.938], [0.518, 8.066, 19.058], [4.14, 1.635, 11.394], [3.457, 4.28, 15.354], [8.284, 3.04, 13.594], [4.059, 3.32, 16.114]]}, "structure_after_r2SCAN": {"cell_angstrom": [10.5, 10.5, 29.0], "elements": "Si O Si O O O O O O Si O O Si O O O Si O O O Si O O O Si O O O O O Si O Si Si Si Si Si Si O O O O O Si Si O O O Si O O Si O Si Si O O Si O Si O O O O Si O O O O O Si O O O O Hf O O O O Hf O O Hf O Hf Hf O O O O O Hf O Hf O Hf O Hf Hf Hf O Hf O Hf O Hf O Hf O O Hf O O Hf O Hf O O O O O O Hf Hf Hf Hf O O O O Hf O O O O O O O O O Hf O O O O O B O B O B O Ga O B Ga O O B O B O O", "tags": "11010110011110111000000011111010111100011100100100101001100110111001000112222112122212121111211211121212221122211211221112111221122222221111221211111111111111111111", "positions_angstrom": [[9.343, 4.101, 13.156], [10.213, 0.449, 11.567], [9.562, 9.841, 6.704], [0.407, 5.552, 9.983], [8.583, 8.67, 6.096], [9.93, 3.764, 11.681], [4.442, 9.769, 12.836], [3.155, 3.699, 8.259], [9.185, 4.072, 5.999], [3.397, 5.244, 11.72], [1.24, 10.321, 9.876], [2.025, 0.276, 12.08], [8.195, 8.147, 9.718], [2.905, 9.26, 7.991], [3.696, 9.575, 10.411], [6.146, 3.069, 10.435], [2.393, 9.214, 9.531], [1.441, 1.63, 7.694], [7.373, 2.01, 6.178], [2.531, 6.176, 7.709], [7.741, 3.559, 6.63], [5.068, 5.57, 7.988], [2.299, 7.861, 5.768], [6.284, 1.317, 8.45], [3.605, 0.048, 11.694], [1.284, 3.029, 9.998], [9.729, 7.822, 9.292], [1.873, 4.733, 11.948], [7.814, 0.824, 12.464], [8.574, 0.166, 7.72], [6.939, 8.107, 14.375], [7.752, 3.458, 8.286], [4.347, 6.473, 14.294], [7.128, 2.404, 9.35], [5.225, 2.72, 11.727], [8.657, 0.477, 11.126], [7.122, 0.737, 7.193], [2.515, 6.272, 6.091], [0.587, 4.054, 7.714], [3.882, 0.107, 14.995], [6.122, 2.358, 13.019], [3.565, 5.59, 10.132], [2.121, 0.061, 5.79], [1.067, 1.28, 6.126], [8.646, 6.978, 12.24], [4.037, 5.784, 5.614], [10.129, 0.573, 5.791], [1.749, 7.814, 10.05], [3.575, 5.255, 8.543], [0.416, 9.106, 7.215], [4.379, 4.024, 12.077], [7.108, 8.424, 6.794], [8.596, 5.552, 13.013], [5.492, 5.781, 6.428], [1.964, 9.177, 6.665], [8.138, 9.598, 10.449], [5.883, 6.948, 14.053], [1.657, 3.068, 8.431], [7.347, 8.009, 8.354], [0.733, 4.261, 10.903], [7.788, 7.025, 10.838], [6.373, 9.893, 6.635], [3.668, 6.434, 12.789], [5.88, 6.357, 17.621], [0.302, 7.136, 10.285], [0.985, 2.749, 5.416], [1.237, 5.369, 5.543], [8.37, 1.698, 10.1], [6.233, 7.219, 6.162], [6.572, 4.59, 6.102], [0.334, 4.105, 6.114], [8.017, 8.15, 13.175], [0.735, 8.887, 19.414], [2.44, 7.636, 21.492], [0.677, 2.703, 23.308], [4.189, 6.522, 21.779], [5.934, 5.116, 21.293], [0.237, 7.574, 17.51], [4.173, 1.051, 19.607], [7.693, -0.104, 23.244], [5.856, -0.134, 19.16], [4.185, 2.707, 23.306], [0.683, -0.106, 23.25], [4.183, 1.272, 21.781], [7.844, 0.808, 15.508], [0.689, 6.52, 21.786], [9.059, 4.524, 18.939], [7.681, 2.706, 23.303], [5.948, 9.056, 17.494], [2.482, 0.988, 17.648], [4.194, 9.004, 19.382], [4.298, 3.864, 19.051], [9.431, 3.855, 22.881], [5.966, 9.514, 14.614], [5.944, 5.051, 19.246], [2.427, -0.141, 21.296], [1.623, 7.423, 16.046], [2.681, 6.319, 17.574], [9.416, -0.344, 19.244], [2.431, 3.854, 22.881], [7.752, 7.225, 17.597], [5.933, 2.387, 21.486], [2.463, -0.406, 19.189], [4.181, 5.146, 23.247], [0.679, 1.269, 21.779], [4.195, 7.955, 23.307], [2.019, 0.083, 15.778], [0.817, 6.503, 19.579], [5.934, 3.856, 22.875], [7.688, 7.955, 23.305], [5.939, 7.639, 21.484], [4.249, 7.615, 17.875], [2.308, 3.522, 17.656], [9.432, 5.115, 21.3], [2.381, 4.998, 19.072], [2.633, 9.02, 17.307], [9.442, 9.108, 22.876], [9.442, 7.637, 21.492], [0.528, 3.893, 19.306], [5.665, 1.079, 17.492], [8.897, 5.676, 17.399], [0.694, 7.952, 23.313], [10.532, 4.025, 14.216], [4.063, 2.361, 17.755], [0.737, 2.296, 18.011], [7.684, 1.271, 21.775], [5.942, 9.104, 22.876], [7.672, 6.205, 19.629], [9.983, 0.418, 17.557], [5.936, -0.137, 21.293], [7.68, 5.148, 23.253], [7.689, 6.522, 21.78], [4.186, -0.104, 23.249], [2.43, 2.383, 21.496], [9.437, -0.138, 21.289], [2.425, 5.111, 21.297], [2.332, 3.738, 14.679], [1.151, 9.061, 15.036], [4.154, 6.366, 19.625], [4.387, 4.982, 14.895], [0.683, 5.144, 23.258], [2.44, 9.105, 22.881], [7.673, 0.725, 19.626], [9.431, 2.39, 21.487], [10.195, 7.318, 11.804], [8.254, 8.704, 18.791], [7.284, 3.658, 19.036], [7.448, 2.007, 13.049], [9.458, 2.983, 17.41], [4.693, 9.969, 14.144], [3.705, 7.471, 15.412], [0.981, 0.202, 11.172], [0.678, 1.579, 15.745], [9.327, 1.517, 16.171], [7.724, 8.012, 15.751], [1.242, 4.568, 14.587], [6.491, -0.072, 16.263], [1.284, 5.878, 14.911], [0.79, 1.024, 19.666], [0.583, 7.627, 18.811], [4.256, 1.48, 11.375], [3.62, 3.882, 15.15], [8.34, 2.909, 13.564], [4.194, 2.884, 15.872]]}, "run_times": ["melt and quench of 2 cells with the learned potential PET-MAD, 64 runs (164 atoms): 2,203 to 5,410 s each on 4 vCPUs (AMD EPYC, Intel Xeon).", "r²SCAN relaxation, 128 runs (164 atoms): 99 to 746 s each on 16 vCPUs (AMD EPYC, Intel Xeon).", "HSE06 single point, 4 runs (164 atoms): 382 to 985 s each on 16 vCPUs (AMD EPYC, Intel Xeon)."]}